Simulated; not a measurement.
{"formula": "V3NiIr2Ga2Al", "space_group": "Amm2", "property": "Mössbauer parameters", "of": {"nucleus": "193Ir"}, "method": {"name": "r²SCAN", "program": "dft", "known_error": "These runs use the DFT code's usual PAW data, as the ground state did."}, "notes": ["The hyperfine field rests on the calculated magnetic order, leaves out its orbital and dipolar parts, which can be as large, and isn't given as a value. It has hardly been tested at this nucleus, and may be several times off.", "Spin–orbit coupling is left out, which can move the gradients at and beside Ir. In our tests it moved some heavy elements' by next to nothing, and Bi's in Bi₂Se₃ by over half.", "The gradients are those of the magnetic state, whose order, uneven filling of the orbitals or slight distortion can give a site a gradient or an asymmetry that the structure's symmetry forbids.", "The remaining notes are on the crystal's structure and ground state.", "r²SCAN can give a metal moments that are too large, or that the real one lacks, and can choose the wrong order."], "values": {"sites": {"Ir": {"isomer_shift_mm_per_s": 1.09, "quadrupole_splitting_mm_per_s": -0.32, "Vzz_1e21_V_per_m2": -1.92, "asymmetry": 0.63, "Vzz_axis": "towards a neighbouring Al", "contact_hyperfine_field_T": null}}}, "structure": {"cell": {"a": 2.788, "b": 12.332, "c": 7.117}, "sites": [["V", "2a", 0, 0, 0], ["V", "4d", 0, 0.1875, 0.4477], ["Ni", "2a", 0, 0, 0.6346], ["Ir", "4e", 0.5, 0.1633, 0.1337], ["Ga", "4e", 0.5, 0.1412, 0.7699], ["Al", "2b", 0.5, 0, 0.3565]], "relaxed_in": "r²SCAN", "starting_structure": "a calculated one from the Open Quantum Materials Database"}, "ground_state": {"method": "r²SCAN", "program": "dft", "energy_above_hull_meV_per_atom": 102, "magnetic_order": "antiferromagnetic"}, "notes_on_the_results": {"notes": ["The parameters are for atoms at rest. Velocities are for the γ ray of 73 keV. The splitting has the sign of eQVzz, for the ground level's tabulated quadrupole moment Q of +751 mb (Stone, IAEA, INDC(NDS)-0833, 2021).", "At Ir the calculation gives a contact hyperfine field of zero.", "By Löwdin's projections in the DFT code, Ir's d orbitals hold 7.97 electrons, and dxy + dx²−y² − (dxz + dyz)/2 − dz² is −0.05, with z along the axis of Vzz. These counts move charge from anions to cations, so they compare only between sites with like neighbours, and to about 0.03 electron. A positive imbalance makes Vzz more positive, but uneven p orbitals, which aren't counted, often outweigh it.", "The isomer shift is against Ir metal, from the density at the nucleus by a straight line that is fitted to the measured shifts of 7 sites. So few sites make the known error itself unsure, and five of them are complex ions, which we calculated in salts of our own choice."]}, "run_times": {"this_property": ["r²SCAN single point with electric field gradients (18 atoms, 864 k-points, spin-polarised): 5.6 min on 16 vCPUs (Intel Xeon).", "r²SCAN single point with electric field gradients on a coarser k-mesh as a check (18 atoms, 360 k-points, spin-polarised): 1.7 min on 16 vCPUs (Intel Xeon).", "r²SCAN single point (18 atoms, 360 k-points, spin-polarised): 2.1 min on 16 vCPUs (AMD EPYC).", "Together these used 2.5 vCPU-hours."]}}